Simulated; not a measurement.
{"conductor": "TaC (rock salt)", "boundary": "Σ5 (310)[001] symmetric tilt boundary", "disorientation_deg": 36.9, "series": ["The resistance of grain boundaries in TaC (rock salt): symmetric tilt about [001]", "The resistance of grain boundaries in TaC (rock salt): the misorientation of the (310) twin, on other planes through [001]", "The resistance of the Σ5 (310)[001] symmetric tilt boundary in cubic conductors"], "method": "Landauer transmission at zero bias between two semi-infinite perfect crystals, from plane-wave PAW DFT in our DFT code, in r²SCAN, PBEsol, LAK (the meta-GGA of Lebeda, Aschebrock and Kümmel) and PBEsol+SOC (with spin–orbit coupling), all on one structure. The junction's potential comes from a slab of 136 atoms, with about 15 Å or more of each crystal, k-points that span 57 Å or more, Fermi–Dirac occupations at 300 K and no search for lower electronic states. Each crystal's potential comes from a bulk run of its own. The plane waves fade out smoothly around 390 eV in r²SCAN, 390 eV in PBEsol, 570 eV in LAK and 390 eV in PBEsol+SOC. The conductance per area, G, is averaged over the electrons' energies at 300 K, with the atoms at rest, and is summed over 668 inequivalent k-points in r²SCAN, which the program refined. With G₁ and G₂ the perfect crystals' ballistic conductances, the specific resistance is 1/G − (1/G₁ + 1/G₂)/2, a formula that takes the arriving electrons' directions to be randomised. 1 fΩ m² is 10⁻¹⁵ Ω m². In r²SCAN, PBEsol, LAK and PBEsol+SOC we left out the program's second self-consistent run, at 300 K and on refined k-points.", "structure_found_by": "The clean boundary is flat, ordered and at 0 K. 1,291 trials on interatomic potentials, ranked by the learned potential PET-MAD, proposed its forms, at the crystal's own composition. r²SCAN relaxed the best in a periodic bicrystal, whose boundaries are about 13 Å apart, and this is the lowest that ended soundly, or the simplest that ties with it. It was then set between two perfect crystals at r²SCAN's lattice, which were held at the offset of that bicrystal's grains, and r²SCAN relaxed the 20 Å between them again, in a slab with about 7 Å or more of each.", "tests": "On 15 ordered grain boundaries in 11 conductors, 25 Å of each crystal in the slab changed the resistance by at most 0.5%. Relaxing a region about 10 Å thicker around each of those boundaries changed its resistance by at most 2%. As a second code, SIESTA with TBtrans repeated 200 of our smaller ordered boundaries in PBEsol, on the same structures and by the same formula. Of those, 95 had a guest, and 183 were drawn at random. It gave no result on 2 more. Our DFT code's whole resistance differed from SIESTA's by a median 1.3%, and by at most 20%.", "lab_check": "We found no usable measurement of the resistance of a boundary or fault in such a compound. On elemental metals' clean boundaries this method missed its lab check, as in earlier studies, since real polycrystals resisted up to several times as much.", "doubts": ["Some of these results are doubtful; see the notes after them."], "results": {"r²SCAN": {"specific_resistance_fOhm_m2": 3.62, "conductance_per_fOhm_m2": 0.217, "perfect_crystal's_ballistic_conductance_per_fOhm_m2": 1.01, "percent_of_channels_reflected": 78.6, "program's_estimate_of_the_k_sum's_error_in_the_conductance_percent": 0.8}, "PBEsol": {"specific_resistance_fOhm_m2": 3.41, "conductance_per_fOhm_m2": 0.2272, "perfect_crystal's_ballistic_conductance_per_fOhm_m2": 1.01, "percent_of_channels_reflected": 77.5, "program's_estimate_of_the_k_sum's_error_in_the_conductance_percent": 0.8}, "LAK": {"specific_resistance_fOhm_m2": 3.67, "conductance_per_fOhm_m2": 0.2149, "perfect_crystal's_ballistic_conductance_per_fOhm_m2": 1.02, "percent_of_channels_reflected": 78.9, "program's_estimate_of_the_k_sum's_error_in_the_conductance_percent": 0.9}, "PBEsol+SOC": {"specific_resistance_fOhm_m2": 3.58, "conductance_per_fOhm_m2": 0.2187, "perfect_crystal's_ballistic_conductance_per_fOhm_m2": 1.01, "percent_of_channels_reflected": 78.3, "program's_estimate_of_the_k_sum's_error_in_the_conductance_percent": 0.9}}, "range_across_methods_as_percent_of_their_mean": 7.2, "resistivity_that_one_such_boundary_across_a_line_every_10_nm_would_add_uOhm_cm": {"r²SCAN": 36.2, "PBEsol": 34.1, "LAK": 36.7, "PBEsol+SOC": 35.8}, "copper_calculated_likewise": {"boundary": "Σ5 (210)[001] symmetric tilt boundary", "specific_resistance_fOhm_m2": {"r²SCAN": 0.142, "PBEsol": 0.14, "LAK": 0.146}, "this_boundary's_over_that": {"r²SCAN": 25, "PBEsol": 24, "LAK": 25}}, "the_boundary": {"about": "In r²SCAN, for the clean boundary in the periodic bicrystal. A bond joins unlike atoms within 2.79 Å. An atom is disturbed if its neighbours lie, as a root mean square, over a tenth of the shortest bond from their places in either grain.", "lattice_constants_A": [4.462, 4.462, 4.462], "energy_J_m2": 2.059, "excess_volume_A3_per_A2": 1.33, "repeat's_area_A2": 31.5, "the_boundary's_plane_is": "a glide plane", "disturbed_atoms_per_nm2": 50.8, "net_bonds_missing_per_nm2": 19.1, "shortest_distances_A": {"bicrystal": {"C–C": 3.05, "C–Ta": 2.06, "Ta–Ta": 3.05}, "bulk": {"C–C": 3.16, "C–Ta": 2.23, "Ta–Ta": 3.16}}}, "its_electrons": {"method": "r²SCAN", "percent_reflected_at_0.15_eV_below_the_Fermi_level_at_it_and_0.15_eV_above": [79, 79, 78], "least_and_most_Bader_charge_e": {"between_the_crystals": {"C": [-2.03, -1.86], "Ta": [1.88, 2.07]}, "in_the_lower_crystal": {"C": -2.01, "Ta": 2.0}}}, "structure": {"repeat_in_the_plane_A": [[4.4619, 0.0, 0.0], [0.0, 7.0548, 0.0]], "lower_crystal": {"fills_the_heights_below_A": 3.485, "vectors_A": [[-4.4619, 0.0, 0.0], [0.0, -7.0548, 0.0], [2.2309, -2.1165, 0.7055]], "atoms_A": [["Ta", -1.115, 1.411, 3.838], ["C", 1.115, 0.0, 6.66]]}, "atoms_between_A": [["C", 1.115, 1.402, 3.821], ["Ta", 3.346, 1.415, 3.86], ["C", 3.346, 6.349, 4.547], ["Ta", 1.115, 6.342, 4.548], ["C", 1.115, 4.239, 5.269], ["Ta", 3.346, 4.228, 5.231], ["C", 3.346, 2.118, 5.966], ["Ta", 1.115, 2.113, 5.919], ["C", 1.115, -0.017, 6.637], ["Ta", 3.346, -0.003, 6.68], ["C", 3.346, 4.928, 7.351], ["Ta", 1.115, 4.914, 7.427], ["C", 1.115, 2.826, 8.088], ["Ta", 3.346, 2.832, 8.063], ["Ta", 1.115, 0.737, 8.691], ["C", 3.346, 0.702, 8.791], ["Ta", 3.346, 5.608, 9.443], ["C", 1.115, 5.638, 9.503], ["C", 3.346, 3.501, 10.215], ["Ta", 1.115, 3.42, 10.313], ["Ta", 3.346, 1.311, 10.772], ["C", 1.115, 1.399, 10.933], ["Ta", 1.115, 6.387, 11.43], ["C", 3.346, 6.397, 11.677], ["Ta", 3.346, 4.426, 12.261], ["C", 1.115, 4.281, 12.277], ["C", 3.346, 4.281, 14.363], ["Ta", 1.115, 4.426, 14.379], ["C", 1.115, 6.397, 14.962], ["Ta", 3.346, 6.387, 15.21], ["C", 3.346, 1.399, 15.706], ["Ta", 1.115, 1.311, 15.868], ["Ta", 3.346, 3.42, 16.327], ["C", 1.115, 3.501, 16.425], ["C", 3.346, 5.638, 17.136], ["Ta", 1.115, 5.608, 17.197], ["C", 1.115, 0.702, 17.849], ["Ta", 3.346, 0.737, 17.949], ["Ta", 1.115, 2.832, 18.577], ["C", 3.346, 2.826, 18.552], ["Ta", 3.346, 4.914, 19.213], ["C", 1.115, 4.928, 19.289], ["C", 3.346, -0.017, 20.002], ["Ta", 1.115, -0.003, 19.96], ["C", 1.115, 2.118, 20.673], ["Ta", 3.346, 2.113, 20.72], ["C", 3.346, 4.239, 21.371], ["Ta", 1.115, 4.228, 21.409], ["C", 1.115, 6.349, 22.093], ["Ta", 3.346, 6.342, 22.092], ["C", 3.346, 1.402, 22.818], ["Ta", 1.115, 1.415, 22.78]], "upper_crystal": {"fills_the_heights_above_A": 23.154, "vectors_A": [[4.4619, 0.0, 0.0], [0.0, 7.0548, 0.0], [-2.2309, 2.1165, 0.7055]], "atoms_A": [["Ta", 5.577, -1.411, 17.158], ["C", 3.346, 0.0, 19.98]]}}, "notes_on_the_results": {"doubts": ["In the transmission's longer slab r²SCAN leaves a force of 0.34 eV/Å on a relaxed atom."]}, "run_times": ["r²SCAN relaxation between two leads, in our DFT code (92 atoms): 190 s on 32 vCPUs (Intel Xeon).", "r²SCAN transmission in our DFT code (136 atoms): 87 s on one H100.", "PBEsol transmission in our DFT code (136 atoms): 90 s on one H100.", "LAK transmission in our DFT code (136 atoms): 100 s on one H100.", "PBEsol+SOC transmission in our DFT code (136 atoms): 395 s on one H100."]}